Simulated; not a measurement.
{"formula": "ZnWO4", "space_group": "P2/c", "property": "the gap and the moments in a hybrid functional", "method": {"name": "a hybrid functional, starting from the crystal as relaxed in r²SCAN", "program": "dft", "settings": {"hybrid": "r2SCANh"}, "run_in": "r²SCANh", "as_run": ["The DFT code calculated the crystal as relaxed in r²SCAN, with no atom moved, in r²SCANh, which has 10% exact exchange at every range, with the rest of exchange and correlation from r²SCAN."], "in_general": "Bands and any moments are made self-consistent in the hybrid from the ground state's magnetic order, with atoms held and without spin–orbit coupling. The less a crystal screens, the more exact exchange it needs. In our tests against 125 nonmagnetic solids' measured gaps, HSE06 was mostly nearer where PBE0 gave under 5 eV, which averaged 0.5 too wide. PBE0 was nearer above. Beyond 6.5 eV both fell short. The DFT code gives the levels and the moments, and our own scripts find the band edges among them."}, "notes": ["The DFT code calculated the crystal as relaxed in r²SCAN, with no atom moved, in r²SCANh, which has 10% exact exchange at every range, with the rest of exchange and correlation from r²SCAN."], "structure": {"cell": {"a": 4.675, "b": 5.725, "c": 4.912, "beta": 90.57}, "sites": [["Zn", "2e", 0, 0.1797, 0.25], ["W", "2f", 0.5, 0.683, 0.25], ["O", "4g", 0.2438, 0.124, 0.5969], ["O", "4g", 0.2832, 0.394, 0.0635]], "relaxed_in": "r²SCAN", "starting_structure": "a measured one from the Crystallography Open Database"}, "values": {"band_gap_by_r²SCANh_in_eV": 4.14}, "notes_on_the_results": {"notes": ["Band gap (r²SCANh): 4.14 eV, indirect, from a point near k = (0.01, 0.17, 0.28) to the zone-boundary point k = (0, 0.5, 0). The least direct gap is 4.18 eV, at the zone-boundary point k = (0, 0.5, 0). r²SCAN's own gap is 3.29 eV, and its least direct gap is 3.34 eV. Here k is in the reciprocal axes of the conventional cell."]}, "run_times": {"this_calculation": ["r²SCANh single point with band energies (12 atoms, 48 k-points, bands at 8 k-points): 68 s on 16 vCPUs (AMD EPYC)."]}}